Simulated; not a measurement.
{"formula": "PbIF", "space_group": "P4/nmm", "property": "large polarons", "method": {"name": "r²SCAN+rVV10, by Fröhlich's model and Feynman's solution of it, from the band masses, the Born charges and the vibrations at Γ, with the response to a field in r²SCAN", "program": "dft", "known_error": "In our tests on six simple semiconductors and halides, the electrons' coupling lay within 20% of the value that follows from measurements in five (listed by Devreese, arXiv:cond-mat/0004497) and was half of it in CuCl (whose measured phonon we took from memory), and holes, edges of d or f bands and compounds of Pb, Bi or Po weren't tested."}, "notes": ["Spin–orbit coupling is left out. Where an edge is made of the levels of Pb or I, other than s levels, it can change that carrier's mass severalfold, and the other values change with the mass.", "Masses are in electron masses, at the polar phonons' energy from each band edge, and α is the Fröhlich coupling. The model leaves out short-range forces, which can trap a carrier whatever its α.", "The remaining notes are on the crystal's structure and ground state.", "Without spin–orbit coupling, the gap in r²SCAN+rVV10 of a halide of Tl or Pb is typically about 10% too narrow.", "With spin–orbit coupling a gap in r²SCAN+rVV10 is usually too narrow, so it needn't be nearer the real one than the gap without."], "structure": {"origin_choice": 2, "cell": {"a": 4.21, "c": 8.906}, "sites": [["Pb", "2c", 0.25, 0.25, 0.1607], ["I", "2c", 0.25, 0.25, 0.6654], ["F", "2a", 0.75, 0.25, 0]], "relaxed_in": "r²SCAN+rVV10", "starting_structure": "a measured one from the Crystallography Open Database"}, "values": {"electron_frohlich_coupling": 2.51, "electron_polaron_binding_meV": 55, "electron_polaron_mass_m_e": 0.62, "hole_frohlich_coupling": 3.67, "hole_polaron_binding_meV": 82, "hole_polaron_mass_m_e": 1.9, "mean_longitudinal_polar_phonon_meV": 21}, "ground_state": {"method": "r²SCAN+rVV10", "program": "dft", "energy_above_hull_meV_per_atom": 0, "magnetic_order": "none"}, "notes_on_the_results": {"notes": ["ε∞ is 5.47 and ε₀ is 42.2, and 1/ε∞ − 1/ε₀, as a mean over directions, is 0.156. The longitudinal polar modes that screen most lie between 11 and 39 meV. One mean stands for them only roughly.", "Electrons, at Z: the conductivity mass is 0.37, and α uses ⟨√m⟩² = 0.38. Summed over the polar modes, α is 2.51, and with a mean phonon of 21 meV the length √(ħ/2mω) is 21.8 Å. The polaron is bound by 55.1 meV, and its mass is 0.62.", "Holes, at Z: the conductivity mass is 0.81, and α uses ⟨√m⟩² = 0.82. Summed over the polar modes, α is 3.67, and with a mean phonon of 21 meV the length √(ħ/2mω) is 14.8 Å. The polaron is bound by 82.3 meV, and its mass is 1.9."]}, "run_times": {"this_property": ["r²SCAN+rVV10 finite-difference Γ-point phonons with their ground state (6 atoms, 100 k-points): 20 s on 16 vCPUs (AMD EPYC).", "r²SCAN DFPT permittivity and Born charges with their ground state (6 atoms, 100 k-points, further k-points of its own for the field's response): 23 s on 4 vCPUs (AMD EPYC).", "r²SCAN+rVV10 single point with band energies, 3 runs (6 atoms, 64 k-points): from 6 s (bands at 11 k-points) to 10 s (bands at 49 k-points) on 4 vCPUs (AMD EPYC), summing to 25 s.", "Together these used 8.5 vCPU-minutes."]}}